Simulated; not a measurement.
{"formula": "LaNi4B", "space_group": "P6/mmm", "property": "Raman spectrum", "method": {"name": "harmonic modes at Γ, from force constants by perturbation theory in r²SCAN", "program": "The DFT code, with our own scripts for the modes and their symmetries", "known_error": "In our tests on 8 metals, half of 23 measured Raman lines were met within 2.1%, but three were 13 to 15% off."}, "notes": ["Only a few kinds of bond are examined in naming a mode's motion, so it may also stretch others.", "The lines' areas aren't calculated.", "The k-points can move a metal's low modes far: in our tests a denser mesh raised one by half in one metal, and made a large imaginary one real in another."], "caution": "Some of these results are doubtful; see the notes after them.", "structure": {"cell": {"a": 5.074, "c": 6.931}, "sites": [["La", "1a", 0, 0, 0], ["La", "1b", 0, 0, 0.5], ["Ni", "2c", "1/3", "2/3", 0], ["Ni", "6i", 0.5, 0, 0.2946], ["B", "2d", "1/3", "2/3", 0.5]], "relaxed_in": "r²SCAN", "starting_structure": "a calculated one from the Materials Project"}, "values": {"lines_allowed_by_symmetry": 6, "strongest_line_cm-1": null, "strongest_line_percent_of_area": null, "strongest_line_efficiency_1e-9_per_cm_per_sr": null, "total_efficiency_1e-9_per_cm_per_sr": null, "lines": [{"frequency_cm-1": 88, "symmetry": "E2g", "kinetic_energy_and_motion": "Ni 99%"}, {"frequency_cm-1": 142, "symmetry": "E1g", "kinetic_energy_and_motion": "Ni 100%"}, {"frequency_cm-1": 186, "symmetry": "E2g", "kinetic_energy_and_motion": "Ni 97%"}, {"frequency_cm-1": 219, "symmetry": "A1g", "kinetic_energy_and_motion": "Ni 100%"}, {"frequency_cm-1": 225, "symmetry": "E1g", "kinetic_energy_and_motion": "Ni 100%"}, {"frequency_cm-1": 544, "symmetry": "E2g", "kinetic_energy_and_motion": "B 97%; stretches Ni–B"}], "optical_modes_by_where_symmetry_allows_them": {"Raman": "A1g + 2E1g + 3E2g", "infrared": "4A2u + 5E1u", "neither Raman nor infrared": "3B1g + B1u + B2g + B2u + E2u"}}, "ground_state": {"method": "r²SCAN", "program": "dft", "energy_above_hull_meV_per_atom": 0, "magnetic_order": "none"}, "notes_on_the_results": {"notes": ["In r²SCAN the crystal has no gap, so any laser would be in resonance.", "A separate calculation of its harmonic spectrum, by frozen waves, found no imaginary mode at its own wavevectors."]}, "run_times": {"this_property": ["r²SCAN DFPT Γ-point phonons with their ground state (12 atoms, 700 k-points): 51 min on 16 vCPUs (Intel Xeon)."]}}